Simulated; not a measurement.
{"formula": "SrNi5B2", "space_group": "Immm", "property": "plasma frequency and Fermi velocity", "method": {"name": "r²SCAN", "program": "The DFT code and BoltzTraP2 26.3.1", "known_error": "In our tests on 28 metals, its plasma frequencies missed the measured ones by 13% in the median and were mostly too high, most of all in the magnets Fe and FeSn, at 1.7 and 2.6 times the measured."}, "notes": ["BoltzTraP2 interpolated the bands from 372 irreducible k-points. The sums over the Fermi surface are at 300 K, without spin–orbit coupling. The plasma frequency is Drude's, unscreened. All electrons are taken to have one mean free path λ, which isn't calculated. Correlations that make electrons heavier are left out."], "values": {"plasma_frequency_eV": 3.73, "rms_fermi_velocity_1e5_m_per_s": 4.2, "resistivity_times_mean_free_path_1e-16_ohm_m2": 16.3, "lowest_plasma_frequency_eV": 2.86, "highest_plasma_frequency_eV": 4.42, "resistivity_times_mean_free_path_along_best_axis_1e-16_ohm_m2": 12.3, "resistivity_times_mean_free_path_along_worst_axis_1e-16_ohm_m2": 23.0}, "structure": {"cell": {"a": 3.421, "b": 6.136, "c": 8.94}, "sites": [["Sr", "2a", 0, 0, 0], ["Ni", "2d", 0.5, 0, 0.5], ["Ni", "8l", 0, 0.1875, 0.3321], ["B", "4j", 0.5, 0, 0.2774]], "relaxed_in": "r²SCAN", "starting_structure": "a calculated one from the Alexandria database"}, "ground_state": {"method": "r²SCAN", "program": "dft", "energy_above_hull_meV_per_atom": 79, "magnetic_order": "none"}, "notes_on_the_results": {"notes": ["The plasma frequency is 4.42 eV along b, 3.75 along a and 2.86 along c, with a root mean square of 3.73. On their own k-mesh, these sums have 0.35 states per eV and atom at the Fermi level.", "The resistivity times λ is 12.3 × 10⁻¹⁶ Ω m² along b, 17.0 along a and 23.0 along c, with a harmonic mean of 16.3."]}, "run_times": {"this_property": ["r²SCAN single point with band energies (8 atoms, 576 k-points, bands at 144 k-points): 28 s on 4 vCPUs (Intel Xeon).", "r²SCAN single point with band energies, 2 runs (8 atoms, 576 k-points): 9 s (bands at 372 k-points) and 10 s (bands at 320 k-points) on 16 vCPUs (AMD EPYC).", "BoltzTraP2, band interpolation and Boltzmann transport, 2 runs (8 atoms): 6 s (6 bands, 372 irreducible k-points) and 7 s (5 bands, 144 irreducible k-points) on 4 vCPUs (AMD EPYC).", "Together these used 7.8 vCPU-minutes."]}}